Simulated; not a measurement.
{"formula": "Tl3BiPu2Te6", "space_group": "C2/m", "property": "relaxed structure and formation energy", "method": {"name": "r²SCAN+rVV10", "program": "dft", "known_error": "On compounds of Pa to Cm in our tests, with or without rVV10, it missed over 50 measured formation enthalpies by 0.07 to 0.08 eV per atom and 147 volumes by 2.2% on average."}, "notes": ["A learned potential took the relaxation's first steps, and DFT finished it. No distortion of lower symmetry was looked for, except any that an order of spins or orbitals brings, so the crystal may be unstable against one.", "The values with spin–orbit coupling rest on a further run, with no atom moved and the spins started along c. All the others leave it out. With Pa to Cm we haven't tested the coupling's effect on the formation energy against measurement, and it can differ much between functionals and between programs.", "The hull is built from a list of measured and predicted phases of these elements, in the same method. Most of those were relaxed by a learned potential and then loosely by DFT, which in a few left the potential's cell as it was.", "In our tests the cohesive energies of Th to Cm missed by up to 1 eV per atom.", "Without spin–orbit coupling, which lowers free atoms of Tl, Pb, Bi and Po, the cohesive energy is too high.", "The density takes Pu's mass number as 244.", "A label such as Tl1 counts that element's sites, in the structure's order.", "Our list of phases has no other structure of this formula, so none was compared.", "A partly filled 5f shell has several states in r²SCAN, and a calculation can end in one that is up to 0.1 eV per atom above the lowest, with another gap and another ranking of the magnetic orders.", "The moments on plutonium are the spins alone, without the orbital moment, which opposes the spin and is usually as large or larger. The real moments on plutonium, and their order, may be quite different, or they may vanish. With five 5f electrons plutonium's real moment is about 1 μB at most, and with six it is zero, so a larger spin here doesn't mean a larger real moment.", "Plutonium has no stable isotope, so this crystal is radioactive.", "Its gap is called direct or indirect in the zone of the magnetic cell, which is twice as large as the crystal's primitive cell and folds its bands.", "Its band edges weren't searched for again with spin–orbit coupling, so its gap with that may be too wide. Its two gaps alone don't show whether spin–orbit coupling has inverted the bands.", "With moments on an open 5f shell, the gap in r²SCAN+rVV10 was typically one to two thirds of HSE06's in our tests, both without spin–orbit coupling, which may narrow them.", "With spin–orbit coupling a gap in r²SCAN+rVV10 is usually too narrow, unless the bands are inverted, so it needn't be nearer the real one than the gap without.", "r²SCAN+rVV10 can choose the wrong magnetic order, or give one to a crystal that really has none."], "caution": "Some of these results are doubtful; see the notes after them.", "values": {"formation_energy_eV_per_atom": -0.805, "energy_above_hull_meV_per_atom": 6, "cohesive_energy_eV_per_atom": 3.47, "band_gap_eV": 0.55, "gap_is_direct": true, "least_direct_gap_eV": 0.55, "density_g_per_cm3": 8.12, "volume_Å3_per_atom": 35.38, "magnetic_order": "antiferromagnetic", "kind_of_order_is_decided_in_this_method": true, "net_moment_μB_per_formula_unit": 0.0, "formation_energy_with_spin_orbit_eV_per_atom": -0.735, "band_gap_with_spin_orbit_eV": 0.25, "dimensions_of_bonding": 3, "is_polar": false, "nearest_neighbours_Å": {"Pu–Te": 3.14, "Bi–Te": 3.15, "Tl–Te": 3.41}, "neighbours": {"Tl1": "6 Te (2 at 3.41 and 4 at 3.43 Å) [TlTe₆ octahedron, angles 82 to 98°]", "Tl2": "6 Te (2 at 3.42, 2 at 3.44 and 2 at 3.45 Å) [TlTe₆ octahedron, angles 82 to 98°]", "Bi": "6 Te (4 at 3.15 and 2 at 3.16 Å) [BiTe₆ octahedron, angles 87 to 93°]", "Pu": "6 Te (2 at 3.14, 2 at 3.15 and 2 at 3.16 Å) [PuTe₆ octahedron, angles 87 to 93°]", "Te1": "2 Pu at 3.15 Å, 1 Bi at 3.16 Å and 3 Tl (1 at 3.41 and 2 at 3.45 Å)", "Te2": "2 Pu at 3.14 and 3.16 Å, 1 Bi at 3.15 Å and 3 Tl (1 at 3.42, 1 at 3.43 and 1 at 3.44 Å)"}, "lowest_mixture_of_other_formulas": [{"formula": "TlPuTe2", "space_group": "R-3m", "share_of_atoms": 0.667, "formation_energy_eV_per_atom": -1.043, "structure_is_from": "Alexandria"}, {"formula": "TlBiTe2", "space_group": "R-3m", "share_of_atoms": 0.333, "formation_energy_eV_per_atom": -0.345, "structure_is_from": "the Materials Project"}], "energy_above_that_mixture_meV_per_atom": 6}, "structure": {"cell": {"a": 7.796, "b": 13.731, "c": 8.369, "beta": 108.63}, "sites": [["Tl", "2a", 0, 0, 0], ["Tl", "4g", 0, 0.3313, 0], ["Bi", "2d", 0, 0.5, 0.5], ["Pu", "4h", 0, 0.1661, 0.5], ["Te", "4i", 0.2394, 0, 0.7223], ["Te", "8j", 0.2401, 0.3337, 0.7197]], "relaxed_in": "r²SCAN+rVV10", "before_relaxation": {"source": "a calculated one from the Alexandria database", "space_group": "C2/m", "cell": {"a": 7.846, "b": 13.591, "c": 8.516, "beta": 107.9}, "sites": [["Tl", "2a", 0, 0, 0], ["Tl", "4g", 0, 0.3332, 0], ["Bi", "2d", 0, 0.5, 0.5], ["Pu", "4h", 0, 0.1667, 0.5], ["Te", "4i", 0.233, 0, 0.7167], ["Te", "8j", 0.2417, 0.3305, 0.7166]]}}, "notes_on_the_results": {"notes": ["Through its 6 Te, each Tl shares edges with 6 Tl, 2 Bi and 4 Pu, and corners with 2 Bi and 4 Pu. Through its 6 Te, Bi shares edges with 6 Tl and 6 Pu, and corners with 6 Tl. Through its 6 Te, Pu shares edges with 6 Tl, 3 Bi and 3 Pu, and corners with 6 Tl.", "The formation energy is relative to hcp Tl, rhombohedral Bi, distorted δ-Pu (not its usual form, antiferromagnetic in r²SCAN+rVV10, unlike the real metal) and trigonal Te.", "Against the structure on which the magnetic orders were first compared, the lowest one's relaxation strains the crystal by up to 2.4%."]}, "run_times": {"relaxation_and_ground_state": ["The learned potential PET-OMat, first guess at the structure, which DFT may not use (12 atoms): 11 s on 4 vCPUs (Intel Xeon).", "r²SCAN+rVV10 single point (12 atoms, 3×3×3 k-mesh, spin-polarised): 88 s on 4 vCPUs (AMD EPYC).", "r²SCAN+rVV10 single point, 15 runs (spin-polarised): from 59 s (12 atoms, 108 k-points, light settings) to 6.3 min (24 atoms, 64 k-points, light settings) on 16 vCPUs (Intel Xeon), summing to 45 min.", "r²SCAN+rVV10 single point, 2 runs (24 atoms, spin-polarised, light settings): 12 min (64 k-points) and 13 min (72 k-points) on 32 vCPUs (Intel Xeon).", "r²SCAN+rVV10 relaxation, 5 runs (spin-polarised): from 3.8 min (24 atoms, 48 k-points, 2 steps) to 8.6 min (24 atoms, 30 k-points, 6 steps) on 16 vCPUs (Intel Xeon), summing to 31 min.", "r²SCAN+rVV10 single point with band energies, 3 runs (24 atoms, spin-polarised): from 2.0 min (18 k-points, bands at 10 k-points) to 5.1 min (48 k-points, bands at 80 k-points) on 16 vCPUs (Intel Xeon), summing to 9.8 min.", "r²SCAN+rVV10+SOC single point with band energies (24 atoms, 18 k-points, bands at 10 k-points): 23 min on 16 vCPUs (Intel Xeon).", "Together these used 43 vCPU-hours."]}}